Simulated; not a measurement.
{"formula": "Ca7V3N9", "space_group": "P2_1/m", "property": "Bader charges", "method": {"name": "r²SCAN, with Bader's analysis of the density", "program": "our DFT code", "known_error": "In our tests on over 100 crystals, our DFT code's and VASP's mean charges of an element differed by 0.01 e in the median, and by about 0.3 e at most, in perchlorates, where our DFT code's match a calculation with all the electrons."}, "notes": ["Sites are numbered by element in the order of the structure's list, and are given only where an element's atoms differ by 0.05 e or more.", "A Bader charge is not an oxidation state: in a salt it's usually smaller, and in an alloy it also counts how the atoms share the space.", "Our own script averages the atoms' charges, and gives any maximum of the density on a bond between two like atoms of a non-metal or metalloid to those atoms."], "caution": "The crystal's structure or ground state is in some doubt; see the notes after the results.", "structure": {"cell": {"a": 6.035, "b": 9.939, "c": 8.953, "beta": 91.46}, "sites": [["Ca", "2e", 0.0897, 0.25, 0.2059], ["Ca", "4f", 0.0693, 0.5836, 0.1698], ["Ca", "4f", 0.2476, 0.0807, 0.5116], ["Ca", "4f", 0.4221, 0.5678, 0.8378], ["V", "2e", 0.3271, 0.25, 0.9358], ["V", "2e", 0.546, 0.25, 0.72], ["V", "2e", 0.7192, 0.25, 0.4297], ["N", "2e", 0.2237, 0.25, 0.7307], ["N", "2e", 0.4595, 0.25, 0.3367], ["N", "2e", 0.6463, 0.25, 0.9307], ["N", "4f", 0.1249, 0.6076, 0.6529], ["N", "4f", 0.2321, 0.0955, 0.0214], ["N", "4f", 0.3649, 0.6048, 0.3752]], "relaxed_in": "r²SCAN", "starting_structure": "a calculated one from the Materials Project"}, "values": {"mean_charges_e": {"Ca": 1.46, "V": 1.71, "N": -1.71}, "charges_of_unlike_sites_e": {"V1": 1.63, "V2": 1.62, "V3": 1.89, "N1": -1.72, "N2": -1.6, "N3": -1.73, "N4": -1.72, "N5": -1.77, "N6": -1.66}, "mean_basin_volumes_Å3": {"Ca": 12.6, "V": 8.4, "N": 17.3}}, "ground_state": {"method": "r²SCAN", "program": "our DFT code", "energy_above_hull_meV_per_atom": 28, "magnetic_order": "none"}, "notes_on_the_results": {"notes": ["The remaining notes are on the crystal's structure and ground state.", "In r²SCAN, a gap as narrow as this crystal's is often half the real one, or less."]}, "run_times": {"this_property": ["Our DFT code, r²SCAN single point with Bader charges (38 atoms, 72 k-points): 27 s on 16 vCPUs (AMD EPYC)."]}}